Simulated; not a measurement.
{"material": "P6₂22 NbGe₂(10-10) on Pnma Ni₃B(001)", "family": "joints between two conductors", "design": {"substrate": "Ni3B", "film": "NbGe2", "fit": 1}, "method": "One abrupt interface between two stoichiometric slabs in vacuum, at 0 K, with the film strained to the substrate. Indices are on the axes of each space group's standard setting. Each crystal was relaxed beforehand in r²SCAN+rVV10 in VASP. The learned potential PET-MAD ranked its faces and endings, and with D3 chose the arrangement, and but for magnetic metals and some other magnets set the film's thinning and inner displacements and each slab's far face, which DFT holds as they are. r²SCAN+rVV10 in our DFT code (PAW, 480 eV, dipole correction) relaxed up to 6 Å on each side of the interface, and the same atoms of each slab alone, for up to three pairs of endings. The values are those of the pair with the highest work of separation less the cost of its two cuts, which is the potential's less what the bare slabs gain in DFT.", "check_against_measurements": {"summary": "The works were compared with published values for 30 pairs. The 6 pairs of solid elements, whose values rest on estimated surface energies, were 0.27 J/m² off (root mean square), but the 24 of a metal on a carbide, nitride or boride, mostly measured as liquid drops and then raised by 28% (the median by which the solid metals' calculated surface energies exceed their liquids' measured surface tensions), were 1.3 J/m² too high on average, and their differences hardly beat predicting none (1.15 against 1.26 J/m²). The work functions of 41 faces, nearly all of elements, were 0.31 eV off, and 0.11 eV too low on average. Works between other compounds, and the distance, are unchecked. About a fifth of the library was added after this comparison: most of its magnets, ordered alloys and semimetals, every crystal of over 24 atoms, and those with Pr, Nd or a noble gas.", "properties": {"work of separation": {"bar": "missed, with an error in a change of 1.18 J/m², against a bar of 0.45 and 1.44 for predicting no change", "least_change_taken_as_resolved": "1.45 J/m²"}, "contact potential": {"bar": "missed, with an error in a change of 0.41 eV, against a bar of 0.30 and 0.82 for predicting no change", "least_change_taken_as_resolved": "0.45 eV"}}}, "warnings": ["Nothing tests how far the two crystals would react in time, or whether this interface could be grown. Other faces, endings or oxygen contents can give very different values."], "substrate": {"formula": "Ni3B", "space_group": "Pnma", "lattice_lengths_A": [5.139, 6.54, 4.328], "face": "(001)", "cells_in_the_ending": 1, "outer_planes_before_relaxing": "Ni₃, B at 0.4 Å, NiB at 1.1 Å, Ni₂ at 1.3 Å", "on_the_relaxed_bare_face": "each element's outermost atom lies at a depth of 0.0 Å for Ni and 0.4 Å for B", "bare_work_function_eV": 4.84}, "film": {"formula": "NbGe2", "space_group": "P6_222", "lattice_lengths_A": [4.957, 4.957, 6.768], "face": "(10-10)", "cells_in_the_ending": 1, "outer_planes_before_relaxing": "Nb, Ge₂ at 0.7 Å, Ge at 1.4 Å, Nb₂ at 2.1 Å", "on_the_relaxed_bare_face": "each element's outermost atom lies at a depth of 0.0 Å for Nb and 0.2 Å for Ge", "note": "The lattice lengths are the unstrained crystal's, and the bare levels the strained film's.", "bare_work_function_eV": 3.86}, "fit": "1 cell of NbGe₂(10-10) on 1 of Ni₃B(001), with [1-210] along [100], in 33.6 Å² and 75 atoms; the film is strained by +3.7% and −3.4% in the plane and +0.6% along its normal", "values": {"work_of_separation_J_per_m2": 4.14, "shortest_distance_across_A": 2.24, "contact_potential_eV": -0.98}, "standard_errors": {"work_of_separation_J_per_m2": 0.15, "contact_potential_eV": 0.24, "shortest_distance_across_A": 0.06}, "definitions": {"work_of_separation_J_per_m2": "The energy to part the interface into two relaxed slabs, with the film still strained.", "shortest_distance_across_A": "The shortest distance between an atom of the substrate and one of the film.", "contact_potential_eV": "The film's work function less the substrate's, on the bare faces that join.", "standard_errors": "Rough allowances for tied endings, a field in a slab, charge in r²SCAN's bands or a semimetal's gap on the k-mesh. They aren't statistical, and leave out the method's own error."}, "search": ["the learned potential PET-MAD, with D3's dispersion, relaxed 48 placings of 6 pairs of endings, and has a work of separation of 4.43 J/m² for this one", "Ni₃B ends, before relaxing and in one cell of its face, in Ni₃, B at 0.4 Å, NiB at 1.1 Å, Ni₂ at 1.3 Å", "NbGe₂ ends, before relaxing and in one cell of its face, in Nb, Ge₂ at 0.7 Å, Ge at 1.4 Å, Nb₂ at 2.1 Å", "NbGe₂ is chiral, and the search may have laid it in either hand"], "other_endings": ["in the same DFT with Ni₃B ending in NiB, Ni₂ at 0.4 Å, Ni₃ at 1.3 Å, B at 1.6 Å, which ranks 0.06 J/m² behind: contact potential −1.28 eV and work of separation 3.88 J/m², with a bare work function of 5.14 eV for Ni₃B and Ge–Ni nearest across (its joined cell's furthest atom, of B, moved 1.17 Å)", "in the same DFT with Ni₃B ending in NiB, Ni₂ at 0.4 Å, Ni₃ at 1.3 Å, B at 1.6 Å and NbGe₂ ending in Ge₂, Ge at 0.7 Å, Nb₂ at 1.4 Å, Ge at 2.2 Å, which ranks 0.10 J/m² behind: contact potential −0.50 eV and work of separation 3.83 J/m², with a bare work function of 5.14 eV for Ni₃B, a bare work function of 4.64 eV for NbGe₂ and Ge–B nearest across (its joined cell's furthest atom, of Ge, moved 0.74 Å)", "another pair of endings ties with the first, in this ranking or in the potential's alone, so its values could have come first"], "bonding": "shortest distance across 2.24 Å (Nb–B, the film's atom first); contacts within 1.17 times their covalent radii and 0.7 Å of both atoms' shortest: Nb–B 3.0 per nm² at 2.24 Å, Ge–Ni 26.8 per nm² at 2.30–2.79 Å, Ge–B 3.0 per nm² at 2.33 Å, Nb–Ni 20.8 per nm² at 2.57–3.03 Å", "structure": {"cell_A": [[5.139, 0.0, 0.0], [0.0, 6.54, 0.0], [0.0, 0.0, 38.4]], "symbols": "Ni Ni Ni B B Ni Ni Ni Ni Ni Ni B B Ni Ni Ni Ni Ni Ni B B Ni Ni Ni Ni Ni Ni B B Ni Ni Ni Ni Ni Ni B B Ni Ni Ni Ni Ni Ni B B Ni Ni Ni Ge Ge Ge Nb Nb Ge Ge Ge Nb Ge Ge Ge Nb Nb Ge Ge Ge Nb Ge Ge Ge Nb Nb Ge Ge Ge Nb", "substrate_atoms": 48, "positions_from_the_learned_potential_A": [[0.97, 0.43, 6.69], [0.97, 2.84, 6.69], [2.38, 4.9, 6.86], [4.58, 1.64, 7.07], [0.55, 4.9, 7.38], [2.76, 1.64, 7.8], [4.2, 6.16, 7.84], [4.2, 3.65, 7.84], [1.62, 6.14, 8.76], [1.62, 3.67, 8.76], [0.14, 1.64, 8.91], [3.16, 4.9, 9.08], [1.98, 1.64, 9.69], [4.97, 4.91, 9.96], [3.5, 0.39, 10.07], [3.5, 2.88, 10.07], [0.93, 0.4, 10.91], [0.93, 2.87, 10.91], [2.42, 4.9, 10.98], [4.54, 1.64, 11.28], [0.6, 4.9, 11.82], [2.71, 1.63, 12.12], [4.21, 6.14, 12.23], [4.21, 3.67, 12.23], [1.64, 6.14, 13.05], [1.64, 3.67, 13.05], [0.14, 1.63, 13.16], [3.17, 4.9, 13.45], [1.97, 1.66, 14.0], [4.99, 4.91, 14.29], [3.5, 0.39, 14.36], [3.52, 2.9, 14.37], [0.91, 0.39, 15.18], [0.87, 2.89, 15.23], [2.4, 4.9, 15.35], [4.54, 1.61, 15.56], [0.57, 4.85, 16.17], [2.7, 1.64, 16.27], [4.22, 6.15, 16.56], [4.15, 3.65, 16.64], [1.59, 6.18, 17.39], [1.63, 3.65, 17.47], [0.06, 1.67, 17.47], [3.15, 4.94, 17.71], [1.99, 1.62, 18.0], [4.98, 4.94, 18.64], [3.41, 0.22, 18.83], [3.27, 2.77, 19.03], [4.59, 3.16, 31.71], [2.5, 5.51, 31.71], [0.97, 1.06, 31.04], [2.2, 3.24, 30.26], [4.87, 5.43, 30.25], [3.54, 1.06, 29.88], [2.27, 5.47, 28.9], [4.81, 3.2, 28.9], [0.97, 1.06, 28.08], [2.29, 3.25, 27.47], [4.79, 5.41, 27.46], [3.54, 1.06, 26.74], [4.82, 3.23, 25.98], [2.25, 5.43, 25.98], [0.97, 1.06, 25.25], [4.85, 5.41, 24.54], [2.23, 3.26, 24.54], [3.53, 1.05, 23.85], [4.81, 3.25, 23.1], [2.27, 5.43, 23.04], [0.95, 1.03, 22.5], [2.21, 3.21, 21.77], [4.84, 5.44, 21.65], [3.47, 1.11, 20.95], [2.1, 4.95, 19.75], [0.02, 3.24, 20.2], [0.86, 0.81, 19.75]], "relaxed_positions_A": [[0.97, 0.43, 6.69], [0.97, 2.84, 6.69], [2.38, 4.9, 6.86], [4.58, 1.64, 7.07], [0.55, 4.9, 7.38], [2.76, 1.64, 7.8], [4.2, 6.16, 7.84], [4.2, 3.65, 7.84], [1.62, 6.14, 8.76], [1.62, 3.67, 8.76], [0.14, 1.64, 8.91], [3.16, 4.9, 9.08], [1.98, 1.64, 9.69], [4.97, 4.91, 9.96], [3.5, 0.39, 10.07], [3.5, 2.88, 10.07], [0.93, 0.4, 10.91], [0.93, 2.87, 10.91], [2.42, 4.9, 10.98], [4.54, 1.64, 11.28], [0.6, 4.9, 11.82], [2.71, 1.63, 12.12], [4.21, 6.14, 12.23], [4.21, 3.67, 12.23], [1.64, 6.14, 13.05], [1.64, 3.67, 13.05], [0.14, 1.63, 13.16], [3.17, 4.9, 13.45], [1.97, 1.66, 14.0], [5.0, 4.92, 14.29], [3.5, 0.39, 14.36], [3.51, 2.9, 14.37], [0.9, 0.4, 15.2], [0.86, 2.89, 15.21], [2.41, 4.91, 15.35], [4.53, 1.62, 15.58], [0.56, 4.87, 16.17], [2.68, 1.65, 16.26], [4.21, 6.16, 16.58], [4.17, 3.65, 16.65], [1.6, 6.18, 17.39], [1.64, 3.64, 17.41], [0.05, 1.67, 17.52], [3.15, 4.92, 17.75], [2.01, 1.61, 18.0], [5.0, 4.94, 18.64], [3.4, 0.23, 18.86], [3.22, 2.84, 19.02], [4.61, 3.14, 31.72], [2.52, 5.48, 31.73], [0.99, 1.04, 31.06], [2.23, 3.22, 30.28], [4.9, 5.4, 30.27], [3.57, 1.04, 29.89], [2.3, 5.44, 28.92], [4.84, 3.18, 28.92], [0.99, 1.04, 28.1], [2.31, 3.22, 27.49], [4.82, 5.39, 27.48], [3.56, 1.04, 26.76], [4.84, 3.21, 26.0], [2.28, 5.4, 26.0], [1.0, 1.04, 25.27], [4.89, 5.4, 24.55], [2.26, 3.23, 24.55], [3.57, 1.04, 23.88], [4.88, 3.23, 23.14], [2.28, 5.4, 23.08], [1.0, 1.01, 22.55], [2.24, 3.17, 21.76], [4.92, 5.42, 21.63], [3.52, 1.09, 20.99], [2.09, 4.97, 19.82], [0.0, 3.21, 20.22], [0.9, 0.82, 19.79]], "largest_force_eV_per_A": 0.022}, "run_times": ["structure search with the learned potential PET-MAD and D3 (75 atoms): 317 s on 16 vCPUs (AMD EPYC).", "r²SCAN+rVV10 relaxation of a slab in our DFT code, 7 runs (27 to 75 atoms): 34 to 373 s each on 16 vCPUs (AMD EPYC, Intel Xeon).", "r²SCAN+rVV10 single point of a slab in our DFT code, 7 runs (27 to 75 atoms): 19 to 218 s each on 16 vCPUs (AMD EPYC, Intel Xeon)."]}